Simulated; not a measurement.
{"formula": "NiCrTiS4", "space_group": "Imma", "property": "band gap", "method": {"name": "HSE06, without phonons or spin–orbit coupling", "program": "dft", "known_error": "In our tests HSE06 left no gap in two magnets that are measured to have one of about 1 eV or more."}, "notes": ["The calculation keeps the crystal's symmetry, so it could miss a gap that needs orbitals or charges to order, or atoms to pair.", "The remaining notes are on the crystal's structure and ground state.", "Without a U, r²SCAN can turn an insulating sulfide or selenide with moments into a metal, as r²SCAN did GaV₄S₈ in our tests, though most such metals had no gap in HSE06 either.", "r²SCAN can give a metal moments that are too large, or that the real one lacks, and can choose the wrong order."], "structure": {"cell": {"a": 7.074, "b": 7.109, "c": 9.53}, "sites": [["Ni", "4e", 0, 0.25, 0.6192], ["Cr", "4a", 0, 0, 0], ["Ti", "4c", 0.25, 0.25, 0.25], ["S", "8h", 0, 0.0125, 0.2528], ["S", "8i", 0.2285, 0.25, -0.0047]], "relaxed_in": "r²SCAN", "starting_structure": "a calculated one, made by putting other elements into a structure from the Materials Project or the Crystallography Open Database and relaxing it with the learned potential PET-OMat"}, "values": {"band_gap_eV": 0.0}, "ground_state": {"method": "r²SCAN", "program": "dft", "energy_above_hull_meV_per_atom": 4, "band_gap_eV": 0.0, "magnetic_order": "ferrimagnetic"}, "notes_on_the_results": {"notes": ["The valence and conduction bands overlap, by at least 0.39 eV.", "It isn't counted as a half-metal in HSE06: the minority spin has a gap of 0.35 eV, but the Fermi level lies at or beyond its upper edge."]}, "run_times": {"this_property": ["HSE06 single point with band energies, 2 runs (14 atoms, 4×4×4 k-mesh, bands at 7 k-points, spin-polarised): 4.9 to 5.8 min each on 16 vCPUs (AMD EPYC).", "PBEsol+U single point, 6 runs (14 atoms, 16 k-points, spin-polarised): 9 to 13 s each on 4 vCPUs (AMD EPYC), summing to 65 s.", "PBEsol+U search for the lowest filling of the orbitals (14 atoms, 16 k-points, spin-polarised, light settings): 32 s on 4 vCPUs (AMD EPYC).", "Together these used 2.9 vCPU-hours."]}}